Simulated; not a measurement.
{"material": "amorphous Hf₄₀Ti₃₈Al₂₂ oxide", "family": "amorphous high-κ oxides", "design": {"base": "Hf", "second": "Al", "second_percent": 22, "third": "Ti", "third_percent": 38, "fourth": null, "fourth_percent": 0, "nitrogen": 0}, "nominal_atomic_percent": {"Al": 7.61, "Hf": 13.84, "O": 65.4, "Ti": 13.15}, "method": "The learned potential PET-MAD-S 1.6 cooled 6 melts of about 101 atoms (starting temperature 3900 to 4300 K) at 86 to 95 K/ps, with its pressure corrected to DFT's, to 45% of their starting temperature, and then to 300 K in a few ps. r²SCAN+rVV10 then relaxed each glass's atoms and volume at 0 K. Springs kept the hot anions from pairing. So fast a quench leaves more disorder than a real glass has, and the composition may really crystallise or unmix. VASP then calculated the cells in r²SCAN+rVV10 at one k-point, without spin. A cell counts as relaxed if no force is over 0.15 eV/Å. A learned potential proposes how the ions follow a strain or a field, and directions in which it slides are pinned. That can leave one cell's modulus a fifth too high. The moduli are Voigt's averages, an upper bound. Neighbours are counted within 1.32 times the cation's usual distance to its three nearest anions, and their means are over the cations. The mean bond length averages each kind of bond's median. The formation energy is from the elements' crystals and molecules, whose runs had their own cutoff and k-meshes, with no correction. The electrons' responses are plain r²SCAN's. The spectrum is of independent electrons on a finer mesh, with the empty bands raised by HSE06's shift. Tauc's line is fitted where α is 30,000 to 200,000 per cm, and no gap is given where it ends well below the cells' lowest transitions. The index is at 633 nm, from ε∞ in a finite field, with that spectrum's dispersion.", "check_against_measurements": {"summary": "Against measurements on dense films and bulk glasses of oxides and oxynitrides, this method's mean error, and its root-mean-square error in a change, were: density 1% low and 5% (45 cases); Young's modulus 18% low and 21% (29 cases); index 1% high and 3% (34 cases); dielectric constant κ 3% low and 37% (76 cases); Tauc gap 13% low and 23% (31 cases, and 1 with no value). Over amorphous materials of all sorts, they were 1% high and 2% for 50 bond lengths, and 1% high and 13% for 53 coordination numbers. No formation energy or thermal conductivity was compared.", "properties": {"density": {"bar": "met", "least_change_taken_as_resolved": "12%"}, "Young's modulus": {"bar": "missed, with an error in a change of 21% (23% among films), against a bar of 11% and 64% for predicting no change", "least_change_taken_as_resolved": "26%"}, "refractive index": {"bar": "missed, with an error in a change of 4.1% among films, against a bar of 3.5% and 19% for predicting no change", "least_change_taken_as_resolved": "7%"}, "dielectric constant κ": {"bar": "missed, with an error in a change of 37% (45% among films), against a bar of 15% and 90% for predicting no change", "least_change_taken_as_resolved": "57%"}, "Tauc gap": {"bar": "missed, with an error in a change of 23%, against a bar of 9% and 39% for predicting no change", "least_change_taken_as_resolved": "26%"}, "mean bond length": {"bar": "missed, with an error in a change of 2.7% among films, against a bar of 2% and 22% for predicting no change", "least_change_taken_as_resolved": "4%"}, "mean coordination number": {"bar": "missed, with an error in a change of 13% (15% among films), against a bar of 10% and 69% for predicting no change", "least_change_taken_as_resolved": "17%"}}}, "density_g_per_cm3": {"mean": 6.191, "standard_error": 0.097, "cells": 6}, "youngs_modulus_gpa": {"mean": 130.51, "standard_error": 5.594, "cells": 6}, "refractive_index": {"mean": 2.129, "standard_error": 0.01, "cells": 4}, "static_dielectric_constant": {"mean": 19.047, "standard_error": 0.705, "cells": 4}, "tauc_gap_ev": {"mean": 4.151, "standard_error": 0.043, "cells": 4}, "mean_coordination": {"mean": 5.699, "standard_error": 0.058, "cells": 6}, "mean_bond_length_angstrom": {"mean": 1.993, "standard_error": 0.004, "cells": 6}, "formation_energy_ev_per_atom": {"mean": -3.462, "standard_error": 0.005, "cells": 6}, "reuss_lower_bound_on_youngs_modulus_gpa": 121.494, "neighbours": {"Al": {"O": {"number": 4.652, "median_distance_angstrom": 1.809}}, "Hf": {"O": {"number": 6.476, "median_distance_angstrom": 2.102}}, "O": {"Al": {"number": 0.542, "median_distance_angstrom": 1.809}, "Hf": {"number": 1.377, "median_distance_angstrom": 2.102}, "Ti": {"number": 1.096, "median_distance_angstrom": 1.947}}, "Ti": {"O": {"number": 5.481, "median_distance_angstrom": 1.947}}}, "spectrum": {"note": "Near and below the gap it includes the defect states that so fast a quench leaves.", "photon_energy_ev": [3.2, 3.7, 4.2, 4.7, 5.2, 5.7, 6.2, 6.7, 7.2], "epsilon_2": [0.0, 0.0, 0.035, 0.501, 1.54, 2.822, 3.443, 3.621, 3.991]}, "notes_on_the_results": {"remarks": ["HSE06's highest filled and lowest empty levels at Γ, which may be a defect's, lie 4.10, 4.14, 3.93, 4.14 eV apart in the cells. It puts the six levels on each side of the gap 1.23 eV further apart, on average, than r²SCAN does.", "Tauc's line is fitted to the cells' mean r²SCAN spectrum of independent electrons, raised by that much, where α is 30,000 to 200,000 cm⁻¹. α first reaches 10,000 cm⁻¹ at 4.40 eV and 100,000 cm⁻¹ at 5.00 eV.", "The cells' own indices are 2.101, 2.133, 2.129, 2.152, and those cells' mean density is 6.229 g/cm³."]}, "run_times": ["melt and quench on the learned potential PET-MAD-S 1.6 (with VASP's single points, to correct its pressure), 6 runs (96 to 104 atoms): 5,300 to 8,952 s each on 4 vCPUs (AMD EPYC).", "r²SCAN+rVV10 relaxation in VASP, 6 runs (96 to 104 atoms): 266 to 1,797 s each on 16 vCPUs (AMD EPYC, Intel Xeon).", "r²SCAN response to a field in VASP, 4 runs (101 to 104 atoms): 833 to 1,946 s each on 16 vCPUs (AMD EPYC, Intel Xeon).", "r²SCAN+rVV10 force constants in VASP, 4 runs (101 to 104 atoms): 355 to 1,675 s each on 16 vCPUs (AMD EPYC).", "r²SCAN+rVV10 elastic constants in VASP, 6 runs (96 to 104 atoms): 1,195 to 2,532 s each on 16 vCPUs (AMD EPYC).", "HSE06 levels in VASP, 4 runs (101 to 104 atoms): 175 to 386 s each on 16 vCPUs (AMD EPYC, Intel Xeon).", "r²SCAN optical spectrum in VASP, 4 runs (101 to 104 atoms): 768 to 999 s each on 16 vCPUs (AMD EPYC, Intel Xeon)."]}